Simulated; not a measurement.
{"formula": "LaCr6S8", "space_group": "R-3", "property": "electric field gradients and quadrupole couplings", "method": {"name": "r²SCAN", "program": "dft", "known_error": "In our tests on 74 crystals, none a known magnet or with a U, 83 quadrupole couplings lay typically 10% from the measured ones, but small ones can be far off, and in four salts with nearly degenerate d orbitals Fe's Mössbauer splittings were mostly 1.6 to 3 times too large."}, "notes": ["The gradients are for atoms at rest. Vzz is the tensor's principal value of largest size. A coupling is the size of eQVzz/h, for the isotope's tabulated quadrupole moment Q (Stone, IAEA, INDC(NDS)-0833, 2021). A site's number counts its element's sites in the structure's order.", "The remaining notes are on the crystal's structure and ground state.", "r²SCAN can give a metal moments that are too large, or that the real one lacks, and can choose the wrong order.", "r²SCAN's large moments on Cr made several metals' volumes over 5% too large in our tests.", "r²SCAN puts the magnetic metals Cr, Fe and Co too low in energy beside many of their compounds, so this crystal's energy above the hull may be too high."], "caution": "Some of these results are doubtful; see the notes after them.", "structure": {"cell": {"a": 9.191, "c": 11.4}, "sites": [["La", "3a", 0, 0, 0], ["Cr", "18f", 0.0218, 0.194, 0.3937], ["S", "6c", 0, 0, 0.2516], ["S", "18f", 0.0151, 0.3902, 0.2504]], "relaxed_in": "r²SCAN", "starting_structure": "a guess, made by putting other elements into another crystal's structure, and relaxing or resizing it with learned potentials"}, "values": {"sites": {"La": {"Vzz_1e21_V_per_m2": -11.7, "asymmetry": 0.08, "Vzz_axis": "along c (towards a neighbouring S)", "isotope": "139La", "quadrupole_coupling_size_MHz": 58.2, "highest_NQR_line_MHz": 12.5}, "Cr": {"Vzz_1e21_V_per_m2": -2.43, "asymmetry": 0.24, "isotope": "53Cr", "quadrupole_coupling_size_MHz": 8.82, "highest_NQR_line_MHz": 4.45}, "S1": {"Vzz_1e21_V_per_m2": 1.6, "asymmetry": 0.74, "isotope": "33S", "quadrupole_coupling_size_MHz": 2.69, "highest_NQR_line_MHz": 1.46}, "S2": {"Vzz_1e21_V_per_m2": -3.25, "asymmetry": 0.68, "isotope": "33S", "quadrupole_coupling_size_MHz": 5.45, "highest_NQR_line_MHz": 2.92}}}, "ground_state": {"method": "r²SCAN", "program": "dft", "energy_above_hull_meV_per_atom": 37, "magnetic_order": "antiferromagnetic"}, "notes_on_the_results": {"notes": ["At Cr, S1 and S2, a coarser mesh of k-points may change the gradient by up to a quarter, or by 0.04 × 10²¹ V/m² where it is small.", "The gradients are those of the magnetic state, whose order, uneven filling of the orbitals or slight distortion can give a site a gradient or an asymmetry that the structure's symmetry forbids. Where it makes a site's atoms differ, the largest is given. Vzz runs from −2.43 to +1.91 at Cr and from −3.25 to +2.24 at S2. An NQR line leaves out the hyperfine field of that order, which would split it.", "The remaining notes are on the crystal's structure and ground state.", "A non-collinear magnetic order, of which none was calculated, is likely to be lower.", "In its magnetic order, a distortion strains the crystal by up to 1.2% and shifts atoms by up to 0.08 Å, which is averaged out in the structure that is given.", "The ground state's bands, in r²SCAN, touch or overlap only slightly, and that functional can close a real gap."]}, "run_times": {"this_property": ["r²SCAN single point with electric field gradients, 2 runs (30 atoms, spin-polarised): 63 s (5×5×5 k-mesh) and 2.0 min (6×6×6 k-mesh) on 16 vCPUs (AMD EPYC)."]}}